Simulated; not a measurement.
{"formula": "Sr5Ga2", "space_group": "C2/c", "property": "relaxed structure and formation energy", "method": {"name": "r²SCAN", "program": "dft", "known_error": "On alloys and other crystals with few anions or none in our tests, it missed measured formation enthalpies by 0.05 eV per atom and volumes by 1.5% on average. Its competing phases and elements may have used any of our builds. Put on one zero, their energies agreed within 0.13 meV per atom in nine of ten, but about one magnetic run in fifty ended in another state."}, "notes": ["A learned potential took the relaxation's first steps, and DFT finished it. No distortion of lower symmetry was looked for, except any that an order of spins or orbitals brings, so the crystal may be unstable against one.", "The hull is built from a list of measured and predicted phases of these elements, in the same method. Most of those were relaxed by a learned potential and then loosely by DFT, which in a few left the potential's cell as it was.", "The states at the Fermi level are averaged over about 0.1 eV.", "A label such as Sr1 counts that element's sites, in the structure's order.", "The formation energy is relative to fcc Sr (ferromagnetic in r²SCAN, unlike the real metal; the moments lower that metal by about 8 meV per Sr atom) and α-Ga."], "caution": "Some of these results are doubtful; see the notes after them.", "structure": {"cell": {"a": 18.351, "b": 7.512, "c": 8.342, "beta": 98.73}, "sites": [["Sr", "4e", 0, 0.069, 0.25], ["Sr", "8f", 0.0874, 0.385, 0.9233], ["Sr", "8f", 0.2182, 0.0728, 0.3203], ["Ga", "8f", 0.1096, 0.2161, 0.5743]], "relaxed_in": "r²SCAN", "before_relaxation": {"source": "a calculated one from the Alexandria database", "space_group": "C2/c", "cell": {"a": 18.487, "b": 7.512, "c": 8.348, "beta": 99.14}, "sites": [["Sr", "4e", 0, 0.0695, 0.25], ["Sr", "8f", 0.088, 0.3855, 0.9247], ["Sr", "8f", 0.2179, 0.0749, 0.32], ["Ga", "8f", 0.111, 0.2146, 0.5768]]}}, "values": {"formation_energy_eV_per_atom": -0.282, "energy_above_hull_meV_per_atom": 13, "cohesive_energy_eV_per_atom": 2.38, "band_gap_eV": 0.0, "states_at_fermi_level_per_eV_per_atom": 0.53, "unenhanced_sommerfeld_coefficient_mJ_per_K2_per_mol_of_atoms": 1.24, "density_g_per_cm3": 3.38, "volume_Å3_per_atom": 40.59, "magnetic_order": "ferrimagnetic", "kind_of_order_is_decided_in_this_method": true, "net_moment_μB_per_formula_unit": 0.02, "dimensions_of_bonding": 3, "is_polar": false, "nearest_neighbours_Å": {"Sr–Ga": 3.25}, "neighbours": {"Sr1": "4 Ga (2 at 3.31 and 2 at 3.42 Å) and 6 Sr (2 at 3.95, 2 at 3.96 and 2 at 4.12 Å)", "Sr2": "3 Ga (1 at 3.25, 1 at 3.26 and 1 at 3.83 Å, the nearest two 133° apart) and 5 Sr at 3.95 to 4.12 Å", "Sr3": "3 Ga (1 at 3.30, 1 at 3.41 and 1 at 3.53 Å) and 5 Sr at 3.96 to 4.15 Å", "Ga": "8 Sr at 3.25 to 3.83 Å"}, "lowest_mixture_of_other_formulas": [{"formula": "Sr8Ga7", "space_group": "P2_13", "share_of_atoms": 0.612, "formation_energy_eV_per_atom": -0.481, "structure_is_from": "the Materials Project"}, {"formula": "Sr", "share_of_atoms": 0.388}], "energy_above_that_mixture_meV_per_atom": 13}, "notes_on_the_results": {"notes": ["Learned potentials relaxed some other structures of this formula and put them higher, and DFT didn't calculate them, so one may still be lower. The nearest is in space group Ibam, and is estimated to lie about 25 meV per atom higher.", "The relaxed crystal is itself among the listed phases, one from Alexandria.", "DFT often gives a metal weak moments that the real one lacks, so this one's may not be real."]}, "run_times": {"relaxation_and_ground_state": ["The learned potential PET-MAD, first guess at the structure, which DFT may not use (14 atoms): 13 s on 4 vCPUs (AMD EPYC).", "r²SCAN single point, 5 runs (14 atoms): from 14 s (75 k-points, light settings) to 4.6 min (75 k-points, spin-polarised, light settings) on 4 vCPUs, summing to 9.4 min.", "r²SCAN single point, 6 runs (spin-polarised, light settings): from 15 s (14 atoms, 72 k-points) to 60 s (28 atoms, 36 k-points) on 16 vCPUs (AMD EPYC), summing to 4.0 min.", "r²SCAN single point (28 atoms, 36 k-points, spin-polarised, light settings): 5 s on one H100 GPU.", "r²SCAN relaxation (14 atoms, 72 k-points, spin-polarised, 5 steps): 5 s on one H100 GPU.", "r²SCAN relaxation, 4 runs (spin-polarised): from 46 s (14 atoms, 192 k-points, 2 steps) to 2.1 min (28 atoms, 40 k-points, 5 steps) on 16 vCPUs, summing to 5.6 min.", "r²SCAN single point with band energies (14 atoms, 192 k-points, bands at 112 k-points, spin-polarised): 79 s on 16 vCPUs (AMD EPYC).", "Together these used 3.5 vCPU-hours and 9 s of an H100."]}}